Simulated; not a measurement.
{"formula": "La3YP4", "space_group": "P2/c", "property": "Bader charges", "method": {"name": "r²SCAN+rVV10, with Bader's analysis of the density", "program": "our DFT code", "known_error": "In our tests on over 100 crystals, our DFT code's and VASP's mean charges of an element differed by 0.01 e in the median, and by about 0.3 e at most, in perchlorates, where our DFT code's match a calculation with all the electrons."}, "notes": ["A Bader charge is not an oxidation state: in a salt it's usually smaller, and in an alloy it also counts how the atoms share the space.", "Our own script averages the atoms' charges, and gives any maximum of the density on a bond between two like atoms of a non-metal or metalloid to those atoms.", "Electrons between the atoms, as in an electride, count as an atom's unless the density has a maximum there."], "caution": "The crystal's structure or ground state is in some doubt; see the notes after the results.", "values": {"mean_charges_e": {"La": 1.71, "Y": 1.88, "P": -1.75}, "mean_basin_volumes_Å3": {"La": 22.0, "Y": 16.0, "P": 32.4}}, "structure": {"cell": {"a": 7.296, "b": 8.43, "c": 7.297, "beta": 109.49}, "sites": [["La", "2e", 0, 0.1234, 0.25], ["La", "2e", 0, 0.6272, 0.25], ["La", "2f", 0.5, 0.373, 0.25], ["Y", "2f", 0.5, 0.8769, 0.25], ["P", "4g", 0.2538, 0.3697, 0.5055], ["P", "4g", 0.2601, 0.1197, 0.9992]], "relaxed_in": "r²SCAN+rVV10", "starting_structure": "a calculated one from the Alexandria database"}, "ground_state": {"method": "r²SCAN+rVV10", "program": "our DFT code", "energy_above_hull_meV_per_atom": 19, "magnetic_order": "none"}, "notes_on_the_results": {"notes": ["The remaining notes are on the crystal's structure and ground state.", "The ground state's bands, in r²SCAN+rVV10, touch or overlap only slightly, and that functional can close a real gap."]}, "run_times": {"this_property": ["Our DFT code, r²SCAN+rVV10 single point with Bader charges (16 atoms, 210 k-points): 23 s on 16 vCPUs (AMD EPYC)."]}}